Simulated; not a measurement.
{"film": "TiSi2", "face": "C49-TiSi₂(021)", "precursor": "TiCpCl3", "co_reactants": ["Si2Cl6", "H2"], "abbreviations": {"CpH": "cyclopentadiene, C5H6", "Cp": "cyclopentadienyl, C5H5"}, "about": "A calculated cycle of thermal atomic layer deposition (ALD), in growth on one face of the film itself, so it says nothing of nucleation on another material. Its values are calculated, and use a measurement only where they say so. The precursor and the process may never have been tried, and volatility wasn't calculated. * marks an adsorbed species, (g) a gas and (s) a solid. Formulas show which atoms are joined, and no multiple bonds.", "caveat": "In rev-vdW-DF2's tests of this slab with Cl, CO and an adatom, a finer k-mesh than the energies' moved an energy of adsorption by up to 0.010 eV (0.7%), a wider cell (where the site was the same) by 0.01 eV (0.8%), and more held layers by 0.04 eV (3.3%), where the percentages are of those energies' mean size. By rev-vdW-DF2's static energies this ending would take up more Si even at the film's Si-poor limit, so a lone fragment here binds to a face that would probably be partly covered. The solid TiSi2 of a cycle's reactions is the usual form, against which this one's static energy is -0.015 eV an atom in rev-vdW-DF2. The film is taken to be this form of the crystal, though it may grow in another, or be amorphous.", "series": ["Thermal ALD on C49-TiSi₂(021) with Si2Cl6 and then H2, in which the metal's precursor changes", "Thermal ALD on C49-TiSi₂(021) from TiCpCl3, in which the co-reactant changes", "Thermal ALD from TiCpCl3 and Si2Cl6 and then H2, in which the film or its face changes"], "conditions": "TiCpCl3 at 10 Pa for 2 s, then Si2Cl6 at 100 Pa for 10 s, then H2 at 100 Pa for 10 s, each followed by 5 s in vacuum.", "method": {"slab": "The slab was cut from the crystal at rev-vdW-DF2's lattice (a = 3.537, b = 13.585, c = 3.572 Å), and is 8.6 Å thick, with its lowest 56% of atoms held and Si outermost. In rev-vdW-DF2 it had the lowest surface energy, by only 0.1%, of 34 endings of 9 low-index faces that aren't polar, each in its smallest cell, at chemical potentials midway between those of the film's equilibria with its two neighbouring solids.", "dft": "Plane-wave PAW DFT in our DFT code. Each adsorbed fragment and each step was calculated alone on a slab about 11 to 14 Å wide. Learned potentials proposed poses and paths, and rev-vdW-DF2 gave the structures and the adsorbates' harmonic vibrations. r²SCAN+rVV10, optB88-vdW and RPBE are single points on those. optB88-vdW is close kin to rev-vdW-DF2, so their agreement shows little. RPBE has no dispersion, and can leave a molecule unbound on those structures, which acts as a false barrier to its landing, so its kinetics means little for bulky precursors.", "network": "The steps were listed by rule: the loss of each ligand, the scissions of small fragments, chosen transfers of H and of ligands, and the ways to volatile products. A step outside that list may be faster. A metal complex or silane that any of our cycles doses is taken only in the pose in which it lands, even where a step makes it on the face. Some have a form that is lower by 0.2 to about 2 eV, so such a step can be far too slow. A larger ligand breaks down only by the one or two routes that a rough search with the learned potential PET-MAD found easiest, and takes H in one order. That choice matters: for one Ru precursor, adding other cycles' carbon fragments cut the growth 7 to 600 times, and the precursor's own deposition thousands of times.", "rates": "Harmonic transition-state theory, on the adsorbates' own modes less a saddle's lowest, with those under 50 cm⁻¹ raised to that, and ideal gases with their full entropy. There's no tunnelling, and equivalent paths count once. Diffusion and a molecule's landing in its adsorbed state are assumed to have no barrier. An atom joins or leaves a solid, with no barrier, as a bare adatom. On a flat face a lone one usually lies well above the solid, so the last ligand may leave more easily at a real step or island. A metal atom can also do so with one of the face's O, as at a kink, and in a further run with one halogen. Either can give etching, which may or may not be real. Where DFT's layers of a compound film's own elements, or of Al or Zn, gather into islands, atoms also pass straight between those and the solids, which can speed etching as well as growth, though a step's values are a lone adatom's. Other atoms first have to leave theirs.", "simulation": "Our own mean-field rate equations, with 15 sites a nm² and nothing fitted to measurements, ran from the clean face for up to 100 cycles. Residues can go on building up for thousands, so even a growth that isn't marked as still changing may later fall, or stop. By-products never return, one with a metal, Si or B but no C or H leaves no faster than its vapour pressure in that functional allows (where it isn't also a reactant, and the calculated solids and 100 Pa of O2 can make it up; RPBE's is often many powers of ten above the others', and can give false etching), and the face keeps its structure. In a cycle, residues stay on top and block the face, and a solid that their chemical potentials favour is only noted. The precursor was also run by itself, on the steps that all its cycles on this face share, and once more with its metal's carbides, nitrides, oxides and phosphides free to grow and one atomic layer of the film within reach. Any carbon of its own can also become graphite, with no barrier, in a third such run, and in no other. In those three its own O, and its N except on a nitride, are crowded as its other fragments are. No other solid has a surface of its own, so the model can miss the growth of an oxide that ends a real window. The cycles ended sooner only where they repeated exactly, or were very slow to integrate. Any others are marked as still changing if their deposit varied by over 5% plus 0.005 atoms a nm² in the last 30, unless they swing. A swing's mean can depend on the time steps. The metal and each calculated compound of the film's two elements can grow, with no barrier to nucleation or to mixing, though a bare metal atom reaches a compound only through its pure solid, and one atomic layer of the earlier film can react in each cycle, or in the whole of a reactant's run by itself. Many windows rest on that depth. Si or B that nothing takes up stays adsorbed, so its dose limits itself by assumption. Bare foreign adatoms that are under 1e-20 a site name no solid, unless the face also holds islands of them, or bare carbon chains.", "crowding": "A fragment's binding weakens as in DFT's layers of it, or of one with the same two or more atoms other than H, and steeply beyond the densest, which a small cell can make too sharp for a large ligand. Any other, and NH3, is raised by the layer's spreading pressure times its van der Waals footprint, and if it's volatile by at most its binding. Any attraction in DFT's layers is left out, unless single atoms gather into islands. A gas with a calculated vapour pressure counts as volatile above 1e-4 Pa, a sharp switch that can itself start or stop the growth. Only this cycle's own layers lend their curves, so another cycle on this face may crowd the same fragment differently. A molecule that may lie on top of the layer takes almost no room, so one that evaporates slowly can pile up past a layer. A metal complex's saddle is raised as its reactants are, and any other by the mean of its two sides. There are no hydrogen bonds between unlike species, so NH3 and H2O are hindered too much. In 5678 of our rev-vdW-DF2 calculations of a fragment or a saddle in a layer of another, made after this rule was chosen, the mean rise was 0.52 eV, and 0.80 eV by this rule, whose mean error was 0.50 eV (77% of the rises' mean size). 40% of those layers were of O, CO, Cl or F, and 75% on pure metals. A full layer can jam, since a step's products need their whole size in it, which can give a false lack of growth. Growth can be very sensitive to those sizes: making one residue 7% smaller cut one cycle's a hundredfold, and giving fragments that differ only in H their own sizes, in place of one, moved some onsets by over 200 K, in several functionals alike. The model also assumes that H crowds only H, that bare metal atoms crowd only each other, that a co-reactant's own O, N, halogen, Si, B, Al or Zn species crowd only each other (but for O beside a halide or oxide precursor), and that all the rest crowd each other. In DFT's layers those groups do crowd each other. The assumption stands in for a real layer's defects and for reactions on top of it, so the groups' amounts can add up to more than a real face holds. One further run has a single group. Where a layer was calculated in two cells, and its lone fragment binds more strongly in the wider one than in the narrower, that gain is left out, as is any smaller repulsion."}, "checks_against_measurements": ["This model missed our pass mark against published processes (70% of each outcome right, and temperatures within 50 K, better than guessing their median and 75% in order). So did an earlier version, whose cases guided its changes. It ran at its own doses, on flat faces, and is fitted to no case, but wasn't built blind to any. Growth counted, self-limited or not, at any temperature that the paper tried, unless one foreign solid stayed favoured. The figures are rev-vdW-DF2's. Its new cases are too few for a pass. Of 6 processes that grew the metal, it grew it in 3, but all of those are just old cases with one more dose. In 6 that grew an oxide or a nitride, it grew no metal, but nothing else either. For 7 precursors, its temperatures of decomposition were a mean 219 K from the published ones (42% of the absolute temperature; +162 K with its sign), or 120 K (23%; +40 K) if their carbon can become graphite, against 85 K for guessing their median. Many of the published ones are only upper bounds, and one is disputed. On the old cases, which are no test of the changes, it grew the metal in 19 of the 24 that did (RPBE in 4, and rev-vdW-DF2 in 2 if every adsorbate crowds every other), and wrongly in 3 of the 11 that didn't. It was off by 78 K (16%; +58 K) in 18 lowest reported temperatures of growth, against 47 K for guessing, and by 267 K (50%; +255 K) in 8 of decomposition, or 126 K (24%; +37 K) with graphite, against 86 K. Temperatures outside 50 to 650 °C count as those ends, and without graphite 9 of the 15 precursors didn't decompose below 650 °C. Most of the processes that grew the metal burn the ligands of Ru, Rh or Ir, and none confirms the model's growth from a chloride, or of a silicide or an aluminide.", "The model also missed our pass mark on published processes for Co, Cu, Ni, Pt, W and four nitrides, with no silicide or aluminide among them. They were listed beforehand, but the model was then changed after runs on closely related cycles, and a few weren't calculated. In rev-vdW-DF2 it grew the metal in 13 of 15 that did (7 if every adsorbate crowds every other, and 4 in RPBE), though two of those were only a Cu precursor's own decomposition. The count stayed at 13 until more of nitrogen's steps were added, which made it 14, but that came after these results had been seen, so the gain is no test. It grew the metal in just 2 of 12 more that had been set aside as poorer tests. It grew a conducting nitride in 2 of 10 that did, and only from 450 °C. Of 28 that gave an oxide, another nitride or nothing, it wrongly grew the conductor in 11 (4 with that crowding), and nothing in 14. With O₂ or O₃ as the only co-reactant, all 12 processes of Co, Cu, Ni and W really gave oxides, but it gave the metal in 7. It was off by a mean 122 K (23% of the absolute temperature; +89 K with its sign) in 11 lowest reported temperatures of growth, most of all on the nitrides, against 79 K for guessing their median. In 11 temperatures of decomposition, many only bounds and none on Cu or Ni, it was off by 264 K (51%; +264 K), or 135 K (26%; +84 K) with graphite, against 66 K. Those figures count as 650 °C the 2 that didn't grow below that, and the 7 that didn't decompose (1 with graphite).", "Against the tabulated enthalpies of 26 whole reactions of 12 precursors (halides, carbonyls and RuO₄), for each molecule of precursor, the mean absolute error was 1.57 eV (47% of the mean size) in rev-vdW-DF2, 1.59 (47%) in r²SCAN+rVV10, 1.94 (57%) in optB88-vdW and 1.76 (52%) in RPBE. Every one was too far uphill in every method, so the methods' spread doesn't show this error. VASP repeated three of them in all but RPBE, and was a further 0.05 to 0.36 eV uphill (2% to 13% of the error). In rev-vdW-DF2, 93 differences between them of over 0.3 eV (5.1 on average) were 15% off, and 95% had the right sign. So rev-vdW-DF2 missed our pass mark (0.5 eV and 15%). For 3 that burn two precursors' ligands, the mean absolute error was 5.53 eV (8.9% of the mean size) in rev-vdW-DF2, 4.46 (7.1%) in r²SCAN+rVV10, 5.67 (9.1%) in optB88-vdW and 4.88 (7.8%) in RPBE. So rev-vdW-DF2 missed our pass mark (the same).", "Against 15 barriers of small molecules on Ru, Rh, Ir and NiAl, derived from measurements (three are those of functionals that match molecular beams, one of them RPBE), the mean absolute error was 0.41 eV (46% of the mean size) in rev-vdW-DF2, 0.50 (55%) in r²SCAN+rVV10, 0.35 (39%) in optB88-vdW and 0.16 (18%) in RPBE. On average rev-vdW-DF2 put the 7 from the gas 0.56 eV (77%) too low, the 5 splittings on the surface 0.29 eV (31%) too low and the 3 recombinations 0.28 eV (22%) too high. In rev-vdW-DF2, 29 differences between them of over 0.2 eV (0.87 on average) were 58% off, and 86% had the right sign. So rev-vdW-DF2 missed our pass mark (0.2 eV and 25%, with differences under 50% off and 85% right in sign). RPBE met it. Trends between faces are barely tested. No measured case had a halogen, a precursor or a large ligand, or was on Mo or a silicide.", "Against 9 binding energies of H, O and small molecules on Ru, Rh and Ir, derived from measurements, the mean absolute error was 0.33 eV (29% of the mean size) in rev-vdW-DF2, 0.49 (43%) in r²SCAN+rVV10, 0.33 (29%) in optB88-vdW and 0.29 (25%) in RPBE. In rev-vdW-DF2, all of them were too strong. RPBE's error is mostly that of NH₃ and two alkanes, which it binds too weakly or not at all. In rev-vdW-DF2, 7 differences between them of over 0.2 eV (0.61 on average) were 25% off, and 100% had the right sign. So rev-vdW-DF2 missed our pass mark (0.2 eV and 25%, with differences under 50% off and 85% right in sign). Trends between faces are barely tested. No measured case had a halogen, a precursor or a large ligand, or was on Mo or a compound."], "this_network": {"fragments": 91, "steps": {"with a saddle": 119, "with no saddle on their lowest proposed path": 2, "with an estimated top": 5, "dropped, since a fragment of theirs falls apart by itself": 1}, "layers": 14}, "how_steps_are_given": "Each functional's list is the reaction energy and the barrier (electronic, in eV), and log10 of the rate constant per second at 200, 300 and 400 °C. All are for the bare face, and count from reactants that lie apart, so crowding changes them. A rate is the constant times each reactant's coverage, and a landing's is for one site at its dose's pressure. The bonds and the prefactor are rev-vdW-DF2's, and the prefactor goes with the electronic barrier at 300 °C. The lists of fastest steps rank only scissions, chosen transfers and desorption, and not additions or most other reverse steps, which may be faster.", "cycle": {"simulation": "rev-vdW-DF2's at 400 °C", "outcome": "no growth of TiSi2, with solid TiC favoured", "route": "A closed route for one unit of film, which doesn't run at any useful rate. It's pieced together from the commonest steps in any of that simulation's cycles, with a preference for taking up a co-reactant and for ordinary by-products.", "net": {"reaction": "TiCpCl3(g) + Si2Cl6(g) + 7 H2(g) → TiSi2(s) + 5/2 C2H4(g) + 9 HCl(g)", "electronic energy, and free energy at 200, 300 and 400 °C with each gas at 1 bar, in eV": {"rev-vdW-DF2": [7.41, 5.51, 5.05, 4.62], "r²SCAN+rVV10": [7.85, 5.95, 5.5, 5.06], "optB88-vdW": [8.11, 6.21, 5.76, 5.32], "RPBE": [6.41, 4.51, 4.06, 3.62]}, "agreement": "The functionals agree on the sign at 300 °C, where they differ by up to 1.70 eV, or 33% of its mean size.", "by_other_methods": {"about": "Enthalpy at 298 K, partly from measurement. The gases and the solid's free atoms are in each method, in Gaussians, with rev-vdW-DF2's vibrations. The atoms condense by their elements' measured enthalpies of sublimation (CRC Handbook, 2000), and a compound forms from its elements in rev-vdW-DF2. It has no spin–orbit coupling, whose lowering of a heavy atom would put deposition further downhill. No rate or simulation uses it. Against the tabulated enthalpies of 12 reductions of gaseous halides and oxides by H₂, the mean absolute error was 0.46 eV (20% of the mean size) in ωB97M-V, 0.55 (23%) in ωB97M(2) and 0.35 (15%) in CCSD(T). So ωB97M-V missed our pass mark (0.5 eV and 15%). On the 26 reactions by which the slabs' methods were checked, the mean absolute error was 0.72 eV (21% of the mean size) in ωB97M-V, 0.85 (25%) in ωB97M(2) and 0.32 (9.4%) in CCSD(T). On the 3 that burn ligands, the mean absolute error was 1.68 eV (2.7% of the mean size) in ωB97M-V, 1.68 (2.7%) in ωB97M(2) and 0.32 (2.1%) in CCSD(T) (on the 1 that gave a value). No scored case had Rh or Ir.", "enthalpy_at_25_°C_eV": {"CCSD(T)": 6.86, "ωB97M-V": 6.56, "ωB97M(2)": 6.96}}}, "doses": [{"dose": "TiCpCl3", "sum": "TiSi2(s) + TiCpCl3(g) → 2 TiSi(s) + CHCC* + 1/2 H2(g) + 3 HCl(g) + 2 C*", "steps": [{"step": "TiCpCl3(g) → TiCpCl3*", "rev-vdW-DF2": [-0.49, 0.0, 3.7, 3.5, 3.0], "r²SCAN+rVV10": [0.0, 3.7, 3.7, 3.7], "optB88-vdW": [-0.54, 0.0, 3.7, 3.7, 3.4], "RPBE": [0.87, 0.87, -10.3, -8.5, -7.2]}, {"step": "TiCpCl3* → TiCpCl2* + Cl*", "note": "Its top is the highest of several saddles.", "rev-vdW-DF2": [-1.94, 0.15, 10.8, 11.1, 11.2], "r²SCAN+rVV10": [-1.85, 0.2, 10.2, 10.6, 10.8], "optB88-vdW": [-1.88, 0.16, 10.6, 10.9, 11.1], "RPBE": [-1.34, 0.19, 10.3, 10.7, 10.9], "bonds_at_the_saddle": "Ti–Cl 2.43 Å", "log10_prefactor": 12.3}, {"step": "TiCpCl2* → TiCpCl* + Cl*", "rev-vdW-DF2": [-0.1, 1.06, 2.2, 4.1, 5.5], "r²SCAN+rVV10": [-0.15, 1.01, 2.7, 4.6, 5.9], "optB88-vdW": [-0.02, 1.13, 1.4, 3.5, 4.9], "RPBE": [-0.1, 0.61, 7.0, 8.1, 8.9], "bonds_at_the_saddle": "Ti–Cl 3.03 Å", "log10_prefactor": 13.5}, {"step": "TiCpCl* → TiCl* + (Cp)*", "note": "Its top is the highest of several saddles.", "rev-vdW-DF2": [1.04, 1.42, -1.0, 1.6, 3.4], "r²SCAN+rVV10": [1.1, 1.43, -1.1, 1.6, 3.4], "optB88-vdW": [1.06, 1.45, -1.3, 1.4, 3.2], "RPBE": [0.79, 1.04, 3.2, 5.0, 6.3], "bonds_at_the_saddle": "Ti–C 3.35 Å", "log10_prefactor": 14.1}, {"step": "(Cp)* → cyclo[CCHCHCHCH]* + H*", "rev-vdW-DF2": [-0.24, 0.86, 5.6, 7.0, 7.9], "r²SCAN+rVV10": [0.94, 4.7, 6.2, 7.3], "optB88-vdW": [-0.09, 0.89, 5.3, 6.7, 7.7], "RPBE": [0.19, 0.8, 6.3, 7.5, 8.4], "bonds_at_the_saddle": "C–H 1.65 Å", "log10_prefactor": 14.5}, {"step": "cyclo[CCHCHCHCH]* → cyclo[CCCHCHCH]* + H*", "rev-vdW-DF2": [-0.4, 0.26, 11.3, 11.6, 11.8], "r²SCAN+rVV10": [-0.45, 0.28, 11.0, 11.4, 11.7], "optB88-vdW": [-0.4, 0.26, 11.3, 11.6, 11.9], "RPBE": [-0.39, 0.07, 13.0, 13.1, 13.1], "bonds_at_the_saddle": "C–H 1.54 Å", "log10_prefactor": 13.9}, {"step": "cyclo[CCCHCHCH]* → CCHCHCHC*", "rev-vdW-DF2": [0.38, 1.5, -1.7, 1.1, 3.0], "r²SCAN+rVV10": [1.6, -2.7, 0.2, 2.3], "optB88-vdW": [0.31, 1.4, -0.6, 2.0, 3.8], "RPBE": [0.23, 1.25, 1.0, 3.3, 4.9], "bonds_at_the_saddle": "C–C 1.97 Å", "log10_prefactor": 14.3}, {"step": "CCHCHCHC* → CHCHCHC* + C*", "rev-vdW-DF2": [-0.29, 1.02, 2.1, 4.0, 5.4], "r²SCAN+rVV10": [-0.24, 1.11, 1.2, 3.2, 4.7], "optB88-vdW": [-0.28, 0.94, 3.0, 4.7, 6.0], "RPBE": [0.06, 1.01, 2.2, 4.1, 5.4], "bonds_at_the_saddle": "C–C 2.16 Å", "log10_prefactor": 13.0}, {"step": "CHCHCHC* → CCHCHC* + H*", "rev-vdW-DF2": [0.05, 0.71, 7.0, 8.0, 8.8], "r²SCAN+rVV10": [-0.16, 0.75, 6.5, 7.7, 8.5], "optB88-vdW": [0.01, 0.76, 6.4, 7.5, 8.4], "RPBE": [-0.06, 0.76, 6.4, 7.6, 8.4], "bonds_at_the_saddle": "C–H 1.63 Å", "log10_prefactor": 14.3}, {"step": "CCHCHC* → CHCHC* + C*", "rev-vdW-DF2": [-0.46, 1.37, -1.1, 1.4, 3.2], "r²SCAN+rVV10": [-0.46, 1.48, -2.2, 0.5, 2.4], "optB88-vdW": [-0.51, 1.33, -0.6, 1.8, 3.5], "RPBE": [-0.29, 1.39, -1.3, 1.2, 3.0], "bonds_at_the_saddle": "C–C 2.14 Å", "log10_prefactor": 13.5}, {"step": "CHCHC* → CHCC* + H*", "rev-vdW-DF2": [0.44, 1.53, -1.4, 1.2, 3.0], "r²SCAN+rVV10": [0.39, 1.6, -2.2, 0.5, 2.4], "optB88-vdW": [0.44, 1.59, -2.0, 0.7, 2.6], "RPBE": [0.52, 1.63, -2.5, 0.3, 2.2], "bonds_at_the_saddle": "C–H 1.34 Å", "log10_prefactor": 14.6}, {"step": "TiCl* → Ti* + Cl*", "rev-vdW-DF2": [0.67, 1.21, -0.9, 1.4, 2.9], "r²SCAN+rVV10": [0.66, 1.35, -2.4, 0.1, 1.9], "optB88-vdW": [1.2, -0.8, 1.4, 3.0], "RPBE": [0.89, 1.53, -4.3, -1.5, 0.5], "bonds_at_the_saddle": "Ti–Cl 2.95 Å", "log10_prefactor": 12.0}, {"step": "Cl* + H* → HCl*", "times": "3", "rev-vdW-DF2": [1.66, 1.71, -4.5, -1.3, 0.9], "r²SCAN+rVV10": [1.87, 1.92, -6.7, -3.1, -0.7], "optB88-vdW": [1.63, 1.7, -4.3, -1.2, 1.0], "RPBE": [1.31, 1.49, -2.0, 0.7, 2.6], "bonds_at_the_saddle": "Cl–H 1.43 Å", "log10_prefactor": 13.7}, {"step": "HCl* → HCl(g)", "times": "3", "rev-vdW-DF2": [0.25, 0.25, 11.9, 12.2, 12.4], "r²SCAN+rVV10": [0.24, 0.24, 11.9, 12.2, 12.4], "optB88-vdW": [0.28, 0.28, 11.5, 11.9, 12.2], "RPBE": [0.01, 0.01, 13.0, 13.1, 13.1], "log10_prefactor": 14.4}, {"step": "2 H* → H2*", "times": "1/2", "note": "Its top is the highest of several saddles.", "rev-vdW-DF2": [0.77, 0.95, 3.6, 5.5, 6.8], "r²SCAN+rVV10": [0.99, 1.16, 1.5, 3.7, 5.3], "optB88-vdW": [0.72, 0.92, 4.0, 5.9, 7.1], "RPBE": [0.57, 0.84, 4.9, 6.5, 7.7], "bonds_at_the_saddle": "H–H 0.77 Å", "log10_prefactor": 13.9}, {"step": "H2* → H2(g)", "times": "1/2", "rev-vdW-DF2": [0.05, 0.05, 11.1, 11.0, 11.0], "r²SCAN+rVV10": [0.04, 0.04, 11.2, 11.1, 11.0], "optB88-vdW": [0.06, 0.06, 11.0, 10.9, 10.9], "RPBE": [-0.01, 0.0, 11.7, 11.5, 11.4], "log10_prefactor": 11.5}, {"step": "Ti* → Ti(s)", "reaction_energy_eV": {"rev-vdW-DF2": 0.47, "r²SCAN+rVV10": 0.6, "optB88-vdW": 0.43, "RPBE": 0.49}}, {"step": "TiSi2(s) → TiSi(s) + Si*", "reaction_energy_eV": {"rev-vdW-DF2": 0.1, "r²SCAN+rVV10": 0.0, "optB88-vdW": -0.03, "RPBE": 0.07}}, {"step": "Ti(s) + Si* → TiSi(s)", "reaction_energy_eV": {"rev-vdW-DF2": -1.53, "r²SCAN+rVV10": -1.63, "optB88-vdW": -1.45, "RPBE": -1.49}}]}, {"dose": "Si2Cl6", "sum": "2 TiSi(s) + Si2Cl6(g) → 2 TiSi2(s) + 6 Cl*", "steps": [{"step": "Si2Cl6(g) → Si2Cl6*", "rev-vdW-DF2": [-0.48, 0.0, 4.7, 4.4, 4.0], "r²SCAN+rVV10": [-0.49, 0.0, 4.7, 4.5, 4.1], "optB88-vdW": [-0.64, 0.0, 4.7, 4.7, 4.6], "RPBE": [0.4, 0.4, -4.2, -3.2, -2.5]}, {"step": "Si2Cl6* → SiCl2SiCl3* + Cl*", "rev-vdW-DF2": [-1.21, 0.42, 8.0, 8.8, 9.3], "r²SCAN+rVV10": [-1.3, 0.58, 6.3, 7.4, 8.1], "optB88-vdW": [-1.14, 0.5, 7.2, 8.1, 8.8], "RPBE": [-0.65, 0.9, 3.0, 4.6, 5.8], "bonds_at_the_saddle": "Si–Cl 2.29 Å", "log10_prefactor": 12.5}, {"step": "SiCl2SiCl3* → SiCl3* + SiCl2*", "rev-vdW-DF2": [-0.61, 0.55, 6.9, 7.9, 8.6], "r²SCAN+rVV10": [-0.71, 0.75, 4.9, 6.2, 7.2], "optB88-vdW": [-0.51, 0.65, 5.9, 7.1, 8.0], "RPBE": [-0.48, 0.75, 4.8, 6.2, 7.2], "bonds_at_the_saddle": "Si–Si 2.71 Å", "log10_prefactor": 12.8}, {"step": "SiCl3* → SiCl2* + Cl*", "rev-vdW-DF2": [-0.6, 0.35, 8.8, 9.5, 9.9], "r²SCAN+rVV10": [-0.65, 0.55, 6.8, 7.8, 8.5], "optB88-vdW": [-0.5, 0.42, 8.1, 8.8, 9.4], "RPBE": [-0.47, 0.42, 8.1, 8.9, 9.4], "bonds_at_the_saddle": "Cl–Si 2.39 Å", "log10_prefactor": 12.6}, {"step": "SiCl2* → SiCl* + Cl*", "times": "2", "rev-vdW-DF2": [-0.72, 0.4, 8.2, 9.0, 9.5], "r²SCAN+rVV10": [-0.73, 0.6, 6.2, 7.3, 8.0], "optB88-vdW": [-0.6, 0.45, 7.7, 8.5, 9.1], "RPBE": [-0.56, 0.66, 5.4, 6.7, 7.5], "bonds_at_the_saddle": "Si–Cl 2.38 Å", "log10_prefactor": 12.5}, {"step": "SiCl* → Cl* + Si*", "times": "2", "rev-vdW-DF2": [-0.18, 0.71, 5.0, 6.3, 7.2], "r²SCAN+rVV10": [-0.22, 0.82, 3.9, 5.4, 6.4], "optB88-vdW": [-0.23, 4.7, 6.0, 7.0], "RPBE": [0.05, 0.78, 4.3, 5.7, 6.7], "bonds_at_the_saddle": "Si–Cl 2.57 Å", "log10_prefactor": 12.6}, {"step": "TiSi(s) + Si* → TiSi2(s)", "times": "2", "reaction_energy_eV": {"rev-vdW-DF2": -0.1, "r²SCAN+rVV10": 0.0, "optB88-vdW": 0.03, "RPBE": -0.07}}]}, {"dose": "H2", "sum": "CHCC* + 15/2 H2(g) + 6 Cl* + 2 C* → 5/2 C2H4(g) + 6 HCl(g)", "steps": [{"step": "CHCC* → C2* + CH*", "rev-vdW-DF2": [0.15, 1.49, -2.3, 0.4, 2.2], "r²SCAN+rVV10": [0.05, 1.68, -4.3, -1.3, 0.8], "optB88-vdW": [0.21, 1.51, -2.5, 0.2, 2.1], "RPBE": [0.09, 1.6, -3.4, -0.6, 1.4], "bonds_at_the_saddle": "C–C 2.12 Å", "log10_prefactor": 13.5}, {"step": "H2(g) → H2*", "times": "15/2", "rev-vdW-DF2": [-0.05, 0.0, 5.8, 5.7, 5.7], "r²SCAN+rVV10": [-0.04, 0.0, 5.8, 5.7, 5.7], "optB88-vdW": [-0.06, 0.0, 5.8, 5.7, 5.7], "RPBE": [0.01, 0.01, 5.8, 5.7, 5.7]}, {"step": "H2* → 2 H*", "times": "15/2", "note": "Its top is the highest of several saddles.", "rev-vdW-DF2": [-0.77, 0.18, 8.2, 8.5, 8.7], "r²SCAN+rVV10": [-0.99, 0.16, 8.4, 8.7, 8.9], "optB88-vdW": [-0.72, 0.2, 8.0, 8.4, 8.6], "RPBE": [-0.57, 0.27, 7.2, 7.7, 8.1], "bonds_at_the_saddle": "H–H 0.77 Å", "log10_prefactor": 10.1}, {"step": "CH* + C* → CHC*", "rev-vdW-DF2": [0.67, 1.46, -2.6, 0.1, 2.0], "r²SCAN+rVV10": [0.9, 1.62, -4.4, -1.4, 0.7], "optB88-vdW": [0.71, 1.52, -3.3, -0.5, 1.5], "RPBE": [0.62, 1.4, -2.0, 0.6, 2.4], "bonds_at_the_saddle": "C–C 1.98 Å", "log10_prefactor": 12.9}, {"step": "Cl* + H* → HCl*", "times": "6", "values": "as above"}, {"step": "HCl* → HCl(g)", "times": "6", "values": "as above"}, {"step": "2 C* → C2*", "times": "1/2", "rev-vdW-DF2": [0.84, 1.72, -5.1, -1.9, 0.3], "r²SCAN+rVV10": [0.97, 1.95, -7.5, -3.9, -1.4], "optB88-vdW": [0.97, 1.79, -5.8, -2.5, -0.2], "RPBE": [0.67, 1.69, -4.8, -1.6, 0.5], "bonds_at_the_saddle": "C–C 1.94 Å", "log10_prefactor": 13.2}, {"step": "C2* + H* → CHC*", "times": "3/2", "rev-vdW-DF2": [-0.37, 0.89, 4.1, 5.8, 6.9], "r²SCAN+rVV10": [-0.26, 1.03, 2.7, 4.5, 5.9], "optB88-vdW": [-0.4, 0.88, 4.2, 5.8, 6.9], "RPBE": [-0.35, 0.99, 3.0, 4.9, 6.1], "bonds_at_the_saddle": "C–H 1.50 Å", "log10_prefactor": 13.6}, {"step": "CHC* + H* → C2H2*", "times": "5/2", "rev-vdW-DF2": [-0.1, 0.41, 8.8, 9.5, 10.0], "r²SCAN+rVV10": [-0.15, 0.45, 8.3, 9.1, 9.7], "optB88-vdW": [-0.12, 0.44, 8.4, 9.2, 9.7], "RPBE": [-0.25, 0.41, 8.7, 9.5, 10.0], "bonds_at_the_saddle": "C–H 1.56 Å", "log10_prefactor": 13.1}, {"step": "C2H2* + H* → CH2CH*", "times": "5/2", "rev-vdW-DF2": [-0.15, 0.59, 7.4, 8.4, 9.1], "r²SCAN+rVV10": [-0.08, 0.7, 6.2, 7.4, 8.3], "optB88-vdW": [-0.19, 0.65, 6.8, 7.9, 8.7], "RPBE": [-0.23, 0.67, 6.5, 7.7, 8.5], "bonds_at_the_saddle": "C–H 1.62 Å", "log10_prefactor": 13.6}, {"step": "CH2CH* + H* → C2H4*", "times": "5/2", "rev-vdW-DF2": [0.06, 0.88, 4.0, 5.6, 6.6], "r²SCAN+rVV10": [0.03, 0.93, 3.5, 5.1, 6.2], "optB88-vdW": [0.07, 0.98, 3.0, 4.7, 5.9], "RPBE": [-0.07, 0.98, 3.0, 4.7, 5.9], "bonds_at_the_saddle": "C–H 1.60 Å", "log10_prefactor": 13.3}, {"step": "C2H4* → C2H4(g)", "times": "5/2", "rev-vdW-DF2": [1.18, 1.18, 4.8, 6.9, 8.3], "r²SCAN+rVV10": [1.41, 1.41, 2.4, 4.9, 6.6], "optB88-vdW": [1.13, 1.13, 5.4, 7.4, 8.7], "RPBE": [0.52, 0.52, 11.9, 12.7, 13.1], "log10_prefactor": 17.3}]}]}, "competing_reactions": {"fastest_steps_of_each_reactant_and_ligand": {"TiCpCl3*": [{"step": "TiCpCl3* → TiCpCl3(g)", "rev-vdW-DF2": [0.49, 0.49, 12.5, 13.1, 13.1], "r²SCAN+rVV10": [9.9, 11.1, 11.9], "optB88-vdW": [0.54, 0.54, 12.1, 12.9, 13.1], "RPBE": [-0.87, 0.0, 13.0, 13.1, 13.1], "log10_prefactor": 17.4}, {"step": "TiCpCl3* → TiCpCl2* + Cl*", "values": "as above"}, {"step": "TiCpCl3* + Si* → TiCpCl2* + SiCl*", "rev-vdW-DF2": [-1.77, 7.9, 8.6, 9.0], "r²SCAN+rVV10": [-1.63, 0.56, 5.4, 6.4, 7.2], "optB88-vdW": [-1.66, 0.33, 7.8, 8.5, 8.9], "RPBE": [-1.39, 0.46, 6.5, 7.3, 7.9], "bonds_at_the_saddle": "Ti–Cl 2.45 Å, Cl–Si 2.32 Å", "log10_prefactor": 11.4}], "Si2Cl6*": [{"step": "Si2Cl6* → Si2Cl6(g)", "rev-vdW-DF2": [0.48, 0.48, 12.6, 13.1, 13.1], "r²SCAN+rVV10": [0.49, 0.49, 12.5, 13.1, 13.1], "optB88-vdW": [0.64, 0.64, 10.9, 11.9, 12.5], "RPBE": [-0.4, 0.0, 13.0, 13.1, 13.1], "log10_prefactor": 17.3}, {"step": "Si2Cl6* → SiCl2SiCl3* + Cl*", "values": "as above"}, {"step": "Si2Cl6* → 2 SiCl3*", "note": "Its top isn't a converged saddle, but is held where a learned potential's was. In DFT further bonds parted beyond its top.", "rev-vdW-DF2": [-1.22, 4.3, 5.6, 6.6], "r²SCAN+rVV10": [-1.37, 0.84, 3.2, 4.7, 5.8], "optB88-vdW": [-1.15, 0.82, 3.5, 5.0, 6.0], "RPBE": [-0.66, 1.35, -2.2, 0.3, 2.0], "log10_prefactor": 12.2}], "H2*": [{"step": "H2* → H2(g)", "values": "as above"}, {"step": "H2* → 2 H*", "values": "as above"}, {"step": "H2* + Cl* → HCl* + H*", "rev-vdW-DF2": [0.89, 1.4, -4.9, -2.3, -0.6], "r²SCAN+rVV10": [0.87, 1.47, -5.5, -2.9, -1.0], "optB88-vdW": [0.91, 1.44, -5.2, -2.6, -0.8], "RPBE": [1.49, -5.7, -3.0, -1.2], "bonds_at_the_saddle": "H–H 0.86 Å, H–Cl 1.77 Å", "log10_prefactor": 10.0}], "(Cp)*": [{"step": "(Cp)* → cyclo[CCHCHCHCH]* + H*", "values": "as above"}, {"step": "(Cp)* → CHCHCHCHCH*", "rev-vdW-DF2": [-0.21, 0.87, 4.2, 5.6, 6.6], "r²SCAN+rVV10": [-0.2, 0.88, 4.1, 5.5, 6.5], "optB88-vdW": [-0.12, 0.97, 3.1, 4.7, 5.9], "RPBE": [0.16, 1.16, 1.1, 3.1, 4.4], "bonds_at_the_saddle": "C–C 2.21 Å", "log10_prefactor": 13.3}]}, "the_precursor_alone": {"about": "One dose and purge of the precursor on the clean face at 400 °C, in rev-vdW-DF2's simulation.", "gases_given_off_less_taken_up_per_nm2": {"H2(g)": 2.0, "TiCpCl3(g)": -0.86, "TiCl4(g)": 0.62, "TiCl3(g)": 0.034}, "left_on_each_nm2": {"Si*": 3.8, "C*": 3.5, "CHCC*": 0.19, "C2*": 0.088}, "one_of_its_routes": "1/4 TiSi2(s) + TiCpCl3(g) → 1/2 TiSi(s) + 3/4 TiCl4(g) + CHCC* + 2 H2(g) + 2 C*", "steps": [{"step": "TiCpCl3(g) → TiCpCl3*", "values": "as above"}, {"step": "TiCpCl3* → TiCpCl2* + Cl*", "values": "as above"}, {"step": "TiCpCl2* → TiCpCl* + Cl*", "values": "as above"}, {"step": "TiCpCl* → TiCl* + (Cp)*", "values": "as above"}, {"step": "(Cp)* → cyclo[CCHCHCHCH]* + H*", "values": "as above"}, {"step": "cyclo[CCHCHCHCH]* → cyclo[CCCHCHCH]* + H*", "values": "as above"}, {"step": "cyclo[CCCHCHCH]* → CCHCHCHC*", "values": "as above"}, {"step": "CCHCHCHC* → CHCHCHC* + C*", "values": "as above"}, {"step": "CHCHCHC* → CCHCHC* + H*", "values": "as above"}, {"step": "CCHCHC* → CHCHC* + C*", "values": "as above"}, {"step": "CHCHC* → CHCC* + H*", "values": "as above"}, {"step": "TiCl* → Ti* + Cl*", "times": "1/4", "values": "as above"}, {"step": "TiCl* + Cl* → TiCl2*", "times": "3/4", "rev-vdW-DF2": [0.61, 6.3, 7.5, 8.2], "r²SCAN+rVV10": [0.4, 0.54, 7.1, 8.1, 8.8], "optB88-vdW": [0.3, 0.57, 6.8, 7.8, 8.6], "RPBE": [0.35, 0.37, 8.9, 9.6, 10.1], "bonds_at_the_saddle": "Ti–Cl 3.16 Å", "log10_prefactor": 12.8}, {"step": "TiCl2* + Cl* → TiCl3*", "times": "3/4", "rev-vdW-DF2": [0.18, 0.63, 5.9, 7.1, 7.9], "r²SCAN+rVV10": [0.18, 0.71, 5.0, 6.3, 7.3], "optB88-vdW": [0.02, 0.45, 7.8, 8.6, 9.2], "RPBE": [0.4, 0.49, 7.4, 8.3, 9.0], "bonds_at_the_saddle": "Ti–Cl 3.35 Å", "log10_prefactor": 12.6}, {"step": "TiCl3* + Cl* → TiCl4*", "times": "3/4", "rev-vdW-DF2": [1.39, 1.39, -0.5, 2.0, 3.7], "r²SCAN+rVV10": [1.55, 1.55, -1.8, 0.9, 2.8], "optB88-vdW": [1.29, 1.31, -0.1, 2.3, 4.0], "RPBE": [0.34, 0.88, 4.5, 6.1, 7.2], "bonds_at_the_saddle": "Ti–Cl 2.37 Å", "log10_prefactor": 14.3}, {"step": "TiCl4* → TiCl4(g)", "times": "3/4", "rev-vdW-DF2": [0.44, 0.44, 11.6, 12.2, 12.6], "r²SCAN+rVV10": [0.45, 0.45, 11.5, 12.1, 12.5], "optB88-vdW": [0.56, 0.56, 10.3, 11.2, 11.7], "RPBE": [-0.24, 0.0, 13.0, 13.1, 13.1], "log10_prefactor": 16.1}, {"step": "2 H* → H2*", "times": "2", "values": "as above"}, {"step": "H2* → H2(g)", "times": "2", "values": "as above"}, {"step": "Ti* → Ti(s)", "times": "1/4", "values": "as above"}, {"step": "TiSi2(s) → TiSi(s) + Si*", "times": "1/2", "values": "as above"}, {"step": "1/2 Ti(s) + Si* → 1/2 TiSi2(s)", "times": "1/2", "reaction_energy_eV": {"rev-vdW-DF2": -0.81, "r²SCAN+rVV10": -0.82, "optB88-vdW": -0.71, "RPBE": -0.78}}]}, "by_thermodynamics": {"about": "Each reactant's most favourable overall reaction by itself or with the film, whatever its rate, among the calculated solids and this network's gases, by rev-vdW-DF2's free energy at 300 °C.", "TiCpCl3": {"reaction": "19/12 TiSi2(s) + TiCpCl3(g) → 19/6 SiC(s) + 11/6 TiC(s) + 3/4 TiCl4(g) + 5/2 H2(g)", "electronic energy, and free energy at 200, 300 and 400 °C with each gas at 1 bar, in eV": {"rev-vdW-DF2": [-2.31, -3.86, -4.05, -4.25], "r²SCAN+rVV10": [-2.66, -4.21, -4.41, -4.6], "optB88-vdW": [-2.83, -4.38, -4.57, -4.77], "RPBE": [-0.76, -2.31, -2.51, -2.7]}, "agreement": "The functionals agree on the sign at 300 °C, where they differ by up to 2.06 eV, or 53% of its mean size."}, "Si2Cl6": {"reaction": "3/2 TiSi2(s) + Si2Cl6(g) → 5 Si(s) + 3/2 TiCl4(g)", "electronic energy, and free energy at 200, 300 and 400 °C with each gas at 1 bar, in eV": {"rev-vdW-DF2": [-0.51, -0.89, -0.96, -1.03], "r²SCAN+rVV10": [-0.49, -0.87, -0.95, -1.02], "optB88-vdW": [-1.12, -1.5, -1.57, -1.64], "RPBE": [-0.65, -1.03, -1.1, -1.17]}, "agreement": "The functionals agree on the sign at 300 °C, where they differ by up to 0.62 eV, or 54% of its mean size."}, "H2": "none"}, "decomposition_in_the_gas": {"method": "Single points in Gaussian bases in our DFT code, on PBE0-D3(BJ) structures, for the single steps that a search with the learned potential OrbMol-v2 found likeliest. Saddles have transition-state theory's rates, and bonds that break without one a ceiling, from rejoining at every collision. The rates are for 10 Pa of the vapour in 100 Pa of N2, and are forward ones alone, so less is lost where the products rejoin. Surfaces, chains and routes of several steps aren't counted, and can be far faster. Against 5 measured rates of silanes' and aluminium alkyls' eliminations at high pressure, the rates were off by a mean factor of 18.1 in ωB97M-V, 19.8 in PBE0-D3(BJ) and 86.0 in r²SCAN-D4. As free-energy barriers, in ωB97M-V, 8 differences between them of over 0.2 eV (0.68 on average) were 29% off, and 100% had the right sign. So ωB97M-V missed our pass mark (tenfold, with differences under 50% off and 85% right in sign). No transition metal's rate was checked, nor the slowing at low pressure. These rates aren't in the simulation.", "TiCpCl3": {"fastest_at_400_°C": "TiCpCl3 → TiCl3 + Cp", "doubts": ["Some of these results are doubtful; see the notes after them."], "log10 of a ceiling on the calculated channels' forward rate per second at 200, 300 and 400 °C": {"ωB97M-V": [-12.3, -6.8, -3.0], "PBE0-D3(BJ)": [-13.6, -7.9, -3.9], "r²SCAN-D4": [-15.0, -9.1, -4.9], "ωB97M(2)": [-17.0, -10.7, -6.3], "CCSD(T)": [-16.8, -10.5, -6.1]}, "notes_on_the_results": {"doubts": ["ωB97M-V's energy of TiCpCl3 → TiCl3 + Cp is 40 kJ/mol below CCSD(T)'s 346 (both electronic), so the main value is unsure."]}}, "Si2Cl6": {"fastest_at_400_°C": "Si2Cl6 → SiCl4 + SiCl2", "log10 of the calculated channels' forward rate per second at 200, 300 and 400 °C": {"ωB97M-V": [-7.2, -3.5, -1.0], "PBE0-D3(BJ)": [-7.7, -3.9, -1.3], "r²SCAN-D4": [-7.7, -4.0, -1.3], "ωB97M(2)": [-8.3, -4.4, -1.7], "CCSD(T)": [-8.8, -4.8, -2.1]}}, "H2": {"fastest_at_400_°C": "H2 → 2 H", "log10 of a ceiling on the calculated channels' forward rate per second at 200, 300 and 400 °C": {"ωB97M-V": [-39.8, -31.6, -25.8], "PBE0-D3(BJ)": [-38.0, -30.1, -24.5], "r²SCAN-D4": [-39.4, -31.3, -25.6], "ωB97M(2)": [-39.8, -31.6, -25.8], "CCSD(T)": [-40.2, -31.9, -26.1]}}}}, "simulated_growth": {"about": "Simulated every 25 °C. Growth is the metal's atoms a nm² in the last cycle, and counts from 0.15. It's unlimited, as in chemical vapour deposition, if it's over 30 or if a dose of the precursor by itself still deposits over a quarter as much after 200 to 1,900 s of it, on the shared steps, which lack any traps or routes that this cycle's add. That deposit may then still be changing, by tenfold or more. What one reactant deposits otherwise is named at about that share, and etching is a net loss of the metal. Such rates assume an endless supply of gas. Self-limited growth needn't be saturated, since the cycle may clear the residues that stop a reactant by itself. A window is where growth is self-limited, the metal's share of the deposit is within 9 at.% of the film's, the precursor doesn't go on depositing with its residues, and no foreign solid is named. One is named only if it's favoured at the end of every dose (in unlimited growth, of the precursor's), among the elements and the incomplete set of compounds, nearly all binary, that were calculated. The face also has to hold over one atom a nm² of each of its foreign elements, even if only in whole ligands, so a solid may be favoured within a window too. Of several, the one that gains most for each of its atoms is named, though another may be more stable. All four functionals put every checked deposition from a halide, a carbonyl or RuO4 too far uphill, by about half of its enthalpy's mean size, so a lack of growth, or etching, may be false even where they agree.", "doubt": "The precursor's carbon has no sink in the model's main runs, so any that stays shuts the face, and limits the growth by assumption. A lack of deposition by the precursor alone, or a window's upper end, is therefore no sign that it's stable. In the other limit, if its carbon can also become graphite with no barrier, which may be too easy, the precursor alone first goes on depositing at 475 °C in rev-vdW-DF2. Only bare C atoms and chains become graphite, so any other fragments can jam the face, and delay that by over 100 K.", "rev-vdW-DF2": {"outcomes": {"50 to 650 °C": "no growth of TiSi2, with solid TiC favoured"}, "°C": [100, 150, 200, 250, 300, 350, 400], "Ti in a cycle": [0, 0, 0, 0.013, 0, 0.0094, 0.015], "Si in a cycle": [0, 0, 0, 0, 0, 0, 0], "Ti from the precursor alone, with no sink for its carbon": [0, 0, -0.0054, 0.022, 0, 0, 0], "Ti from the precursor alone, if its residues can form solids, and its carbon graphite, with no barrier": [0, 0, -0.0058, 0.018, 0.06, 0.091, 0.098], "still_changing_in_the_last_cycle": "450 to 475 °C", "C left in broken ligands by its first dose": [0, 0, 0, 0.028, 0.6, 4.9, 4.3], "at_400_°C_where_the_cycles_give_no_growth": {"left_on_each_nm2": {"Si*": 3.8, "C*": 3.7}, "most_limiting_step": "TiCpCl3* → TiCpCl2* + Cl*, in the dose and purge of TiCpCl3. Its barrier on the bare face is 0.15 eV. Made ten times faster both ways, it raises the growth a few cycles later from 0.015 to 0.032, the most of 19 tried that pile up no residue. Over the last 20 of 200 more cycles the mean growth is 0.011 with that haste, and 0.0061 without."}}, "r²SCAN+rVV10": {"outcomes": {"50 °C": "no growth of TiSi2, with solid TiCl3 favoured", "75 to 575 °C": "no growth of TiSi2, with solid SiC favoured", "600 to 650 °C": "no growth of TiSi2, with solid TiC favoured"}, "°C": [100, 150, 200, 250, 300, 350, 400], "Ti in a cycle": [0, 0, 0, 0, 0, 0, 0], "Si in a cycle": [0, 0, 0, 0, 0, 0, 0], "Ti from the precursor alone, with no sink for its carbon": [0, 0, 0, 0, 0.0087, 0, 0], "Ti from the precursor alone, if its residues can form solids, and its carbon graphite, with no barrier": [0, 0, 0, -0.0056, 0.013, 0.18, 0.3], "C left in broken ligands by its first dose": [0, 0, 0, 0.049, 0.43, 5.3, 6.0], "at_400_°C_where_the_cycles_give_no_growth": {"left_on_each_nm2": {"Si*": 3.8, "C*": 3.7}, "most_limiting_step": "TiCl3* + Cl* → TiCl4*, in the dose and purge of TiCpCl3. Its barrier on the bare face is 1.55 eV. Made ten times faster both ways, it raises the growth a few cycles later from 0.003 to 0.0059, the most of 20 tried that pile up no residue. Over the last 20 of 200 more cycles the mean growth is 0.0057 with that haste, and 0.003 without."}}, "optB88-vdW": {"outcomes": {"50 to 375 °C": "no growth of TiSi2, with solid SiC favoured", "400 to 650 °C": "no growth of TiSi2, with solid TiC favoured"}, "°C": [100, 150, 200, 250, 300, 350, 400], "Ti in a cycle": [0, 0, 0, 0, 0, 0.0056, 0], "Si in a cycle": [0, 0, 0, 0, 0, 0, 0], "Ti from the precursor alone, with no sink for its carbon": [0, 0, 0, 0.022, 0, 0, 0], "Ti from the precursor alone, if its residues can form solids, and its carbon graphite, with no barrier": [0, 0, 0, 0.015, 0.18, 0.31, 0.3], "C left in broken ligands by its first dose": [0, 0, 0, 0.067, 2.2, 5.4, 4.5], "at_400_°C_where_the_cycles_give_no_growth": {"left_on_each_nm2": {"Si*": 3.8, "C*": 3.7}, "most_limiting_step": "TiCl3* + Cl* → TiCl4*, in the dose and purge of TiCpCl3. Its barrier on the bare face is 1.31 eV. Made ten times faster both ways, it raises the growth a few cycles later from 0.0038 to 0.009, the most of 24 tried that pile up no residue. Over the last 20 of 200 more cycles the mean growth is 0.0046 with that haste, and 0.0017 without."}}, "RPBE": {"outcomes": {"50 to 650 °C": "no growth of TiSi2"}, "°C": [100, 150, 200, 250, 300, 350, 400], "Ti in a cycle": [0, 0, 0, 0, 0, 0, 0], "Si in a cycle": [0, 0, 0, 0, 0, 0, 0], "Ti from the precursor alone, with no sink for its carbon": [0, 0, 0, 0, 0, 0, 0], "Ti from the precursor alone, if its residues can form solids, and its carbon graphite, with no barrier": [0, 0, 0, 0, 0, 0, 0], "C left in broken ligands by its first dose": [0, 0, 0, 0, 0, 0, 0], "at_400_°C_where_the_cycles_give_no_growth": {"left_on_each_nm2": {"Si*": 3.8}}}, "rev-vdW-DF2, if every adsorbate crowds every other": {"50 to 200 °C": "no growth of TiSi2, with solid SiC favoured", "225 °C": "no growth of TiSi2, with solid C favoured", "250 to 650 °C": "no growth of TiSi2, with solid TiC favoured"}, "rev-vdW-DF2, if a metal atom can join or leave the film with one halogen, as at a kink": {"50 to 650 °C": "no growth of TiSi2, with solid TiC favoured"}}, "one_simulated_cycle": {"about": "Cycle 100 of rev-vdW-DF2's simulation at 400 °C, on each nm². Only the largest amounts are given.", "doses": [{"dose": "TiCpCl3", "gases_given_off_less_taken_up": {"H2(g)": 0.13, "TiCpCl3(g)": -0.074, "TiCl4(g)": 0.044, "TiCl3(g)": 0.014}, "left_after_its_purge": {"Si*": 3.8, "C*": 3.6, "CHCC*": 0.11, "C2*": 0.071}, "change_in_solids": {"TiSi(s)": 0.029}}, {"dose": "Si2Cl6", "gases_given_off_less_taken_up": {"H2(g)": 0.0067}, "left_after_its_purge": {"Si*": 3.8, "C*": 3.6, "CHCC*": 0.1, "C2*": 0.094}, "change_in_solids": {}}, {"dose": "H2", "gases_given_off_less_taken_up": {"C2H4(g)": 0.18}, "left_after_its_purge": {"Si*": 3.8, "C*": 3.7}, "change_in_solids": {}}]}, "simulated_window_up_to_400_°C": {"rev-vdW-DF2": "none", "r²SCAN+rVV10": "none", "optB88-vdW": "none", "RPBE": "none", "agreement": "No functional has one.", "rev-vdW-DF2, if every adsorbate crowds every other": "none", "rev-vdW-DF2, if a metal atom can join or leave the film with one halogen, as at a kink": "none"}}